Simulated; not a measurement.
{"material": "Pm-3m VTc(111) on P4/nmm CuMnAs(100)", "family": "joints between two conductors", "design": {"substrate": "CuMnAs", "film": "VTc", "fit": 1}, "method": "One abrupt interface between two stoichiometric slabs in vacuum, at 0 K, with the film strained to the substrate. Indices are on the axes of each space group's standard setting. Each crystal was relaxed beforehand in r²SCAN+rVV10 in VASP. The learned potential PET-MAD ranked its faces and endings, and with D3 chose the arrangement, and but for magnetic metals and some other magnets set the film's thinning and inner displacements and each slab's far face, which DFT holds as they are. r²SCAN+rVV10 in our DFT code (PAW, 480 eV, dipole correction) relaxed up to 6 Å on each side of the interface, and the same atoms of each slab alone, for up to three pairs of endings. The values are those of the pair with the highest work of separation less the cost of its two cuts, which is the potential's less what the bare slabs gain in DFT.", "check_against_measurements": {"summary": "The works were compared with published values for 30 pairs. The 6 pairs of solid elements, whose values rest on estimated surface energies, were 0.27 J/m² off (root mean square), but the 24 of a metal on a carbide, nitride or boride, mostly measured as liquid drops and then raised by 28% (the median by which the solid metals' calculated surface energies exceed their liquids' measured surface tensions), were 1.3 J/m² too high on average, and their differences hardly beat predicting none (1.15 against 1.26 J/m²). The work functions of 41 faces, nearly all of elements, were 0.31 eV off, and 0.11 eV too low on average. Works between other compounds, and the distance, are unchecked. About a fifth of the library was added after this comparison: most of its magnets, ordered alloys and semimetals, every crystal of over 24 atoms, and those with Pr, Nd or a noble gas.", "properties": {"work of separation": {"bar": "missed, with an error in a change of 1.18 J/m², against a bar of 0.45 and 1.44 for predicting no change", "least_change_taken_as_resolved": "1.45 J/m²"}, "contact potential": {"bar": "missed, with an error in a change of 0.41 eV, against a bar of 0.30 and 0.82 for predicting no change", "least_change_taken_as_resolved": "0.45 eV"}}}, "warnings": ["r²SCAN often makes a magnetic metal's moments too large, as it may CuMnAs's.", "Nothing tests how far the two crystals would react in time, or whether this interface could be grown. Other faces, endings or oxygen contents can give very different values."], "substrate": {"formula": "CuMnAs", "space_group": "P4/nmm", "lattice_lengths_A": [3.777, 3.777, 6.269], "face": "(100)", "cells_in_the_ending": 1, "outer_planes_before_relaxing": "CuMnAs, CuMnAs at 1.9 Å", "on_the_relaxed_bare_face": "each element's outermost atom lies at a depth of 0.0 Å for As, 0.3 Å for Cu and 0.3 Å for Mn", "space_group_note": "The group is that without the spins. The cell was relaxed in a magnetic order of lower symmetry.", "bare_work_function_eV": 4.3}, "film": {"formula": "VTc", "space_group": "Pm-3m", "lattice_lengths_A": [3.003, 3.003, 3.003], "face": "(111)", "cells_in_the_ending": 1, "outer_planes_before_relaxing": "Tc, V at 0.9 Å, Tc at 1.7 Å, V at 2.6 Å", "on_the_relaxed_bare_face": "each element's outermost atom lies at a depth of 0.0 Å for Tc and 0.7 Å for V", "note": "The lattice lengths are the unstrained crystal's, and the bare levels the strained film's.", "bare_work_function_eV": 4.18}, "fit": "3 cells of VTc(111) on 2 of CuMnAs(100), with [11-2] along [011], in 47.4 Å² and 84 atoms; the film is strained by +2.7% and −1.6% in the plane and −0.3% along its normal", "values": {"work_of_separation_J_per_m2": 3.48, "shortest_distance_across_A": 2.45, "contact_potential_eV": -0.12}, "standard_errors": {"work_of_separation_J_per_m2": 0.07, "contact_potential_eV": 0.09, "shortest_distance_across_A": 0.03}, "definitions": {"work_of_separation_J_per_m2": "The energy to part the interface into two relaxed slabs, with the film still strained.", "shortest_distance_across_A": "The shortest distance between an atom of the substrate and one of the film.", "contact_potential_eV": "The film's work function less the substrate's, on the bare faces that join.", "standard_errors": "Rough allowances for tied endings, a field in a slab, charge in r²SCAN's bands or a semimetal's gap on the k-mesh. They aren't statistical, and leave out the method's own error."}, "search": ["the learned potential PET-MAD, with D3's dispersion, relaxed 32 placings of 2 pairs of endings, and has a work of separation of 3.77 J/m² for this one", "CuMnAs ends, before relaxing and in one cell of its face, in CuMnAs, CuMnAs at 1.9 Å", "VTc ends, before relaxing and in one cell of its face, in Tc, V at 0.9 Å, Tc at 1.7 Å, V at 2.6 Å", "the potential has no spin, and was given Ti in place of Mn", "in the search, magnetic CuMnAs kept its bulk's structure throughout"], "other_endings": ["in the same DFT with VTc ending in V, Tc at 0.9 Å, V at 1.7 Å, Tc at 2.6 Å, which ranks 0.15 J/m² behind: contact potential −0.30 eV and work of separation 3.33 J/m², with a bare work function of 3.99 eV for VTc and V–Cu nearest across (its joined cell's furthest atom, of Mn, moved 1.07 Å)", "another pair of endings ties with the first, in this ranking or in the potential's alone, so its values could have come first"], "bonding": "shortest distance across 2.45 Å (Tc–Cu, the film's atom first); contacts within 1.17 times their covalent radii and 0.7 Å of both atoms' shortest: Tc–Cu 6.3 per nm² at 2.45–2.92 Å, V–As 4.2 per nm² at 2.56–2.61 Å, Tc–As 8.4 per nm² at 2.57–2.76 Å, Tc–Mn 12.7 per nm² at 2.60–2.94 Å, V–Cu 4.2 per nm² at 2.64–2.86 Å, V–Mn 8.4 per nm² at 2.88–3.14 Å", "magnetism": ["bulk CuMnAs is antiferromagnetic, with 4.0 µB on Mn, which came lowest from 8 collinear starts in VASP's r²SCAN before it was relaxed, by 18 meV for each magnetic atom; longer and non-collinear orders weren't tried, and the real crystal's may differ", "in our DFT code's spheres, which differ from VASP's, its magnetic atoms nearest the interface have 3.6 to 4.0 µB on Mn, against 4.1 µB on Mn at the bare face; inside the slab they have 3.9 µB on Mn", "CuMnAs's cells are counted as magnetic ones, and its slab's moments needn't cancel", "with spins started as in the bulk, the joined cell has −8.8 µB, and its parts −9.9"], "moments_of_the_structures_atoms_bohr_magnetons": [-4.12, -0.01, -0.05, 3.87, -0.01, -0.01, -3.93, -0.0, -0.01, 3.92, -0.0, -0.0, -3.91, -0.0, 0.0, 3.97, 0.01, 0.03, -4.01, 0.04, -0.01, -4.13, -0.02, -0.05, 3.87, -0.01, -0.01, -3.93, -0.01, -0.01, 3.92, -0.0, -0.01, -3.91, -0.0, 0.0, 3.99, 0.01, -0.0, -3.61, -0.02, 0.03, -0.15, 0.07, -0.03, 0.05, -0.03, 0.03, -0.04, 0.03, -0.03, 0.03, -0.05, 0.08, -0.02, 0.06, -0.17, 0.07, -0.04, 0.05, -0.03, 0.04, -0.04, 0.03, -0.04, 0.04, -0.06, 0.05, -0.05, 0.04, -0.18, 0.07, -0.03, 0.05, -0.03, 0.03, -0.05, 0.03, -0.02, 0.05, -0.09, 0.08, 0.01, 0.16], "structure": {"cell_A": [[3.777, 6.269, 0.0], [-3.777, 6.269, 0.0], [0.0, 0.0, 38.4]], "symbols": "Mn Cu As Mn Cu As Mn Cu As Mn Cu As Mn Cu As Mn Cu As Mn Cu As Mn Cu As Mn Cu As Mn Cu As Mn Cu As Mn Cu As Mn Cu As Mn Cu As V Tc V Tc V Tc V Tc V Tc V Tc V Tc V Tc V Tc V Tc V Tc V Tc V Tc V Tc V Tc V Tc V Tc V Tc V Tc V Tc V Tc", "substrate_atoms": 42, "positions_from_the_learned_potential_A": [[-0.0, 2.13, 7.27], [-1.89, 6.27, 7.27], [0.0, 4.61, 7.27], [1.89, 4.14, 9.16], [0.0, 0.0, 9.16], [-1.89, 7.92, 9.16], [-0.0, 2.13, 11.05], [-1.89, 6.27, 11.05], [0.0, 4.61, 11.05], [1.89, 4.14, 12.94], [0.0, 0.0, 12.94], [-1.89, 7.92, 12.94], [-0.0, 2.13, 14.83], [-1.89, 6.27, 14.83], [0.0, 4.61, 14.83], [1.89, 4.14, 16.71], [0.0, 0.0, 16.71], [-1.89, 7.92, 16.71], [-0.0, 2.13, 18.6], [-1.89, 6.27, 18.6], [0.0, 4.61, 18.6], [0.0, 8.4, 7.27], [1.89, 6.27, 7.27], [-0.0, 10.88, 7.27], [-1.89, 4.14, 9.16], [0.0, 6.27, 9.16], [1.89, 7.92, 9.16], [0.0, 8.4, 11.05], [1.89, 6.27, 11.05], [-0.0, 10.88, 11.05], [-1.89, 4.14, 12.94], [0.0, 6.27, 12.94], [1.89, 7.92, 12.94], [0.0, 8.4, 14.83], [1.89, 6.27, 14.83], [-0.0, 10.88, 14.83], [-1.89, 4.14, 16.71], [0.0, 6.27, 16.71], [1.89, 7.92, 16.71], [0.0, 8.4, 18.6], [1.89, 6.27, 18.6], [-0.0, 10.88, 18.6], [0.87, 3.35, 31.13], [-1.65, 3.35, 30.39], [-0.41, 5.44, 29.7], [0.85, 3.35, 28.78], [-1.68, 3.35, 27.89], [-0.43, 5.44, 27.07], [0.81, 3.35, 26.2], [-1.72, 3.35, 25.35], [-0.47, 5.44, 24.46], [0.76, 3.34, 23.65], [-1.77, 3.35, 22.75], [-0.54, 5.46, 21.93], [0.61, 3.32, 21.16], [-1.82, 3.48, 20.04], [-2.9, 5.44, 31.13], [2.12, 5.44, 30.39], [-0.41, 1.26, 29.7], [-2.93, 5.44, 28.78], [2.1, 5.44, 27.89], [-0.43, 1.26, 27.07], [-2.97, 5.44, 26.2], [2.06, 5.44, 25.37], [-0.48, 1.26, 24.48], [-3.0, 5.46, 23.64], [2.04, 5.42, 22.81], [-0.56, 1.25, 21.85], [-2.98, 5.52, 21.03], [2.05, 5.03, 20.5], [0.87, 7.53, 31.13], [-1.65, 7.53, 30.39], [-0.41, 9.62, 29.7], [0.85, 7.53, 28.78], [-1.68, 7.53, 27.89], [-0.43, 9.62, 27.07], [0.81, 7.53, 26.2], [-1.71, 7.52, 25.36], [-0.46, 9.62, 24.49], [0.8, 7.52, 23.65], [-1.75, 7.54, 22.83], [-0.35, 9.61, 21.98], [0.84, 7.49, 21.04], [-1.7, 7.8, 20.51]], "relaxed_positions_A": [[0.0, 2.13, 7.27], [-1.89, 6.27, 7.27], [0.0, 4.61, 7.27], [1.89, 4.14, 9.16], [0.0, 0.0, 9.16], [-1.89, 7.92, 9.16], [0.0, 2.13, 11.05], [-1.89, 6.27, 11.05], [0.0, 4.61, 11.05], [1.89, 4.14, 12.94], [0.0, 0.0, 12.94], [-1.89, 7.92, 12.94], [-0.0, 2.09, 14.85], [-1.92, 6.26, 14.77], [-0.01, 4.56, 14.8], [1.93, 4.22, 16.73], [0.07, 0.03, 16.69], [-1.91, 7.95, 16.73], [-0.39, 1.27, 19.15], [-1.49, 5.94, 18.59], [0.27, 4.14, 18.68], [0.0, 8.4, 7.27], [1.89, 6.27, 7.27], [0.0, 10.88, 7.27], [-1.89, 4.14, 9.16], [0.0, 6.27, 9.16], [1.89, 7.92, 9.16], [0.0, 8.4, 11.05], [1.89, 6.27, 11.05], [0.0, 10.88, 11.05], [-1.89, 4.14, 12.94], [0.0, 6.27, 12.94], [1.89, 7.92, 12.94], [-0.01, 8.41, 14.82], [1.89, 6.26, 14.81], [0.0, 10.89, 14.82], [-1.82, 4.06, 16.76], [-0.12, 6.3, 16.45], [1.87, 7.82, 16.73], [-0.18, 8.65, 18.52], [0.94, 6.53, 18.56], [0.12, 11.07, 18.63], [0.91, 3.41, 31.13], [-1.62, 3.41, 30.4], [-0.38, 5.5, 29.7], [0.88, 3.41, 28.78], [-1.64, 3.41, 27.9], [-0.39, 5.5, 27.07], [0.84, 3.41, 26.21], [-1.68, 3.41, 25.32], [-0.43, 5.5, 24.45], [0.82, 3.4, 23.64], [-1.72, 3.41, 22.7], [-0.46, 5.5, 21.92], [0.75, 3.4, 21.09], [-1.78, 3.48, 20.15], [-2.87, 5.5, 31.13], [2.16, 5.5, 30.4], [-0.38, 1.32, 29.7], [-2.9, 5.5, 28.78], [2.13, 5.5, 27.9], [-0.39, 1.32, 27.07], [-2.93, 5.5, 26.21], [2.1, 5.49, 25.34], [-0.43, 1.32, 24.48], [-2.96, 5.52, 23.63], [2.08, 5.49, 22.76], [-0.5, 1.32, 21.89], [-2.94, 5.53, 21.03], [2.08, 5.34, 20.37], [0.91, 7.59, 31.13], [-1.62, 7.59, 30.4], [-0.38, 9.68, 29.7], [0.88, 7.59, 28.78], [-1.64, 7.59, 27.9], [-0.39, 9.68, 27.07], [0.84, 7.59, 26.21], [-1.68, 7.59, 25.34], [-0.42, 9.68, 24.46], [0.84, 7.58, 23.63], [-1.69, 7.6, 22.75], [-0.39, 9.67, 21.94], [0.85, 7.58, 20.99], [-1.67, 7.69, 20.42]], "largest_force_eV_per_A": 0.072}, "run_times": ["structure search with the learned potential PET-MAD and D3 (84 atoms): 138 s on 16 vCPUs (AMD EPYC).", "r²SCAN+rVV10 relaxation of a slab in our DFT code, 7 runs (42 to 84 atoms): 54 to 3,973 s each on 16 vCPUs (AMD EPYC).", "r²SCAN+rVV10 single point of a slab in our DFT code, 2 runs (84 atoms): 471 to 641 s each on 60 vCPUs (AMD EPYC, Intel Xeon).", "r²SCAN+rVV10 single point of a slab in our DFT code, 3 runs (42 atoms): 38 to 138 s each on 16 vCPUs (AMD EPYC)."]}